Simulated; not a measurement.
{"material": "P2₁/c Pt₅Se₄(001) on Fm-3m TiN(100)", "family": "joints between two conductors", "design": {"substrate": "TiN", "film": "Pt5Se4", "fit": 1}, "method": "One abrupt interface between two stoichiometric slabs in vacuum, at 0 K, with the film strained to the substrate. Indices are on the axes of each space group's standard setting. Each crystal was relaxed beforehand in r²SCAN+rVV10 in VASP. The learned potential PET-MAD ranked its faces and endings, and with D3 chose the arrangement, and but for magnetic metals and some other magnets set the film's thinning and inner displacements and each slab's far face, which DFT holds as they are. r²SCAN+rVV10 in our DFT code (PAW, 480 eV, dipole correction) relaxed up to 6 Å on each side of the interface, and the same atoms of each slab alone, for up to three pairs of endings. The values are those of the pair with the highest work of separation less the cost of its two cuts, which is the potential's less what the bare slabs gain in DFT.", "check_against_measurements": {"summary": "The works were compared with published values for 30 pairs. The 6 pairs of solid elements, whose values rest on estimated surface energies, were 0.27 J/m² off (root mean square), but the 24 of a metal on a carbide, nitride or boride, mostly measured as liquid drops and then raised by 28% (the median by which the solid metals' calculated surface energies exceed their liquids' measured surface tensions), were 1.3 J/m² too high on average, and their differences hardly beat predicting none (1.15 against 1.26 J/m²). The work functions of 41 faces, nearly all of elements, were 0.31 eV off, and 0.11 eV too low on average. Works between other compounds, and the distance, are unchecked. About a fifth of the library was added after this comparison: most of its magnets, ordered alloys and semimetals, every crystal of over 24 atoms, and those with Pr, Nd or a noble gas.", "properties": {"work of separation": {"bar": "missed, with an error in a change of 1.18 J/m², against a bar of 0.45 and 1.44 for predicting no change", "least_change_taken_as_resolved": "1.45 J/m²"}, "contact potential": {"bar": "missed, with an error in a change of 0.41 eV, against a bar of 0.30 and 0.82 for predicting no change", "least_change_taken_as_resolved": "0.45 eV"}}}, "warnings": ["Nothing tests how far the two crystals would react in time, or whether this interface could be grown. Other faces, endings or oxygen contents can give very different values."], "substrate": {"formula": "TiN", "space_group": "Fm-3m", "lattice_lengths_A": [4.233, 4.233, 4.233], "face": "(100)", "cells_in_the_ending": 1, "outer_planes_before_relaxing": "TiN, TiN at 2.1 Å", "on_the_relaxed_bare_face": "each element's outermost atom lies at a depth of 0.0 Å for N and 0.2 Å for Ti", "bare_work_function_eV": 2.85}, "film": {"formula": "Pt5Se4", "space_group": "P2_1/c", "lattice_lengths_A": [6.603, 4.636, 11.174], "face": "(001)", "cells_in_the_ending": 1, "outer_planes_before_relaxing": "Pt, Se₂ at 0.3 Å, Pt₃ at 1.9 Å", "on_the_relaxed_bare_face": "each element's outermost atom lies at a depth of 0.0 Å for Pt and 0.0 Å for Se", "note": "The lattice lengths are the unstrained crystal's, and the bare levels the strained film's.", "bare_work_function_eV": 5.31}, "fit": "3 cells of Pt₅Se₄(001) on 10 of TiN(100), with [100] along [01-3], in 89.6 Å² and 201 atoms; the film is strained by +1.4% and −3.8% in the plane and +1.7% along its normal", "values": {"work_of_separation_J_per_m2": 1.33, "shortest_distance_across_A": 2.52, "contact_potential_eV": 2.46}, "standard_errors": {}, "definitions": {"work_of_separation_J_per_m2": "The energy to part the interface into two relaxed slabs, with the film still strained.", "shortest_distance_across_A": "The shortest distance between an atom of the substrate and one of the film.", "contact_potential_eV": "The film's work function less the substrate's, on the bare faces that join."}, "search": ["the learned potential PET-MAD, with D3's dispersion, relaxed 32 placings, and has a work of separation of 1.44 J/m² for this one", "TiN ends, before relaxing and in one cell of its face, in TiN, TiN at 2.1 Å", "Pt₅Se₄ ends, before relaxing and in one cell of its face, in Pt, Se₂ at 0.3 Å, Pt₃ at 1.9 Å"], "other_endings": [], "bonding": "shortest distance across 2.52 Å (Pt–N, the film's atom first); contacts within 1.17 times their covalent radii and 0.7 Å of both atoms' shortest: Pt–Ti 4.5 per nm² at 2.60–3.27 Å, Se–Ti 5.6 per nm² at 2.74–3.27 Å", "structure": {"cell_A": [[2.993, 5.986, 0.0], [-11.972, 5.986, 0.0], [0.0, 0.0, 40.96]], "symbols": "Ti N Ti N Ti N Ti N Ti N Ti N Ti N Ti N Ti N Ti N Ti N Ti N Ti N Ti N Ti N Ti N Ti N Ti N Ti N Ti N Ti N Ti N Ti N Ti N Ti N Ti N Ti N Ti N Ti N Ti N Ti N Ti N Ti N Ti N Ti N Ti N Ti N Ti N Ti N Ti N Ti N Ti N Ti N Ti N Ti N Ti N Ti N Ti N Ti N Ti N Ti N Ti N Ti N Ti N Ti N Ti N Ti N Ti N Ti N Ti N Pt Se Se Pt Pt Pt Se Se Pt Pt Se Se Pt Pt Pt Se Se Pt Pt Se Se Pt Pt Pt Se Se Pt Pt Se Se Pt Pt Pt Se Se Pt Pt Se Se Pt Pt Pt Se Se Pt Pt Se Se Pt Pt Pt Se Se Pt Pt Se Se Pt Pt Pt Se Se Pt Pt Se Se Pt Pt Pt Se Se Pt Pt Se Se Pt Pt Pt Se Se Pt", "substrate_atoms": 120, "positions_from_the_learned_potential_A": [[-7.48, 7.48, 6.78], [-8.98, 5.99, 6.6], [-8.98, 5.98, 8.78], [-7.48, 7.48, 8.76], [-7.48, 7.48, 10.86], [-8.98, 5.98, 10.89], [-8.97, 5.98, 13.02], [-7.48, 7.48, 12.97], [-7.49, 7.46, 15.1], [-8.98, 5.97, 15.15], [-8.99, 5.99, 17.27], [-7.51, 7.47, 17.19], [-7.48, 10.47, 6.78], [-8.98, 8.98, 6.6], [-8.98, 8.98, 8.78], [-7.48, 10.47, 8.76], [-7.48, 10.47, 10.86], [-8.98, 8.98, 10.89], [-8.97, 8.97, 13.01], [-7.48, 10.47, 12.97], [-7.47, 10.46, 15.09], [-8.98, 8.97, 15.11], [-8.98, 8.99, 17.16], [-7.52, 10.45, 17.18], [-4.49, 4.49, 6.78], [-5.98, 2.99, 6.6], [-3.0, 8.98, 8.78], [-4.49, 4.49, 8.76], [-4.49, 4.49, 10.86], [-2.99, 8.98, 10.89], [-3.0, 8.98, 13.03], [-4.49, 4.49, 12.98], [-4.48, 4.5, 15.11], [-5.99, 3.0, 15.14], [-5.98, 2.99, 17.2], [-4.47, 4.5, 17.21], [-4.49, 7.48, 6.78], [-5.98, 5.99, 6.6], [-5.99, 5.98, 8.78], [-4.49, 7.48, 8.76], [-4.49, 7.48, 10.86], [-5.99, 5.98, 10.89], [-5.99, 5.99, 13.02], [-4.49, 7.48, 12.99], [-4.48, 7.48, 15.13], [-5.99, 5.98, 15.15], [-5.99, 5.98, 17.25], [-4.47, 7.48, 17.24], [-7.48, 4.49, 6.78], [-5.98, 8.98, 6.6], [-5.99, 8.98, 8.78], [-7.48, 4.49, 8.76], [-7.48, 4.49, 10.86], [-5.99, 8.98, 10.89], [-5.98, 8.98, 13.03], [-7.48, 4.49, 12.98], [-7.49, 4.49, 15.12], [-5.99, 8.96, 15.13], [-6.01, 8.97, 17.2], [-7.51, 4.47, 17.23], [-1.5, 4.49, 6.78], [-2.99, 2.99, 6.6], [-3.0, 2.99, 8.78], [-1.5, 4.49, 8.76], [-1.5, 4.49, 10.86], [-2.99, 2.99, 10.89], [-3.0, 3.0, 13.01], [-1.5, 4.49, 12.98], [-1.51, 4.5, 15.08], [-2.99, 3.0, 15.13], [-2.99, 2.98, 17.19], [-1.44, 4.5, 17.22], [-1.5, 7.48, 6.78], [-2.99, 5.99, 6.6], [-3.0, 5.98, 8.78], [-1.5, 7.48, 8.76], [-1.5, 7.48, 10.86], [-2.99, 5.98, 10.89], [-3.0, 5.99, 13.03], [-1.5, 7.49, 12.98], [-1.51, 7.49, 15.11], [-2.99, 5.99, 15.16], [-2.97, 5.98, 17.28], [-1.46, 7.5, 17.22], [-10.48, 7.48, 6.78], [-11.97, 5.99, 6.6], [2.99, 5.98, 8.78], [-10.48, 7.48, 8.76], [-10.48, 7.48, 10.86], [-8.98, 11.97, 10.89], [-8.98, 11.97, 13.0], [-10.47, 7.48, 12.97], [-10.46, 7.48, 15.07], [-8.97, 11.97, 15.09], [2.98, 5.98, 17.09], [-10.51, 7.48, 17.2], [1.5, 4.49, 6.78], [0.0, 2.99, 6.6], [-0.0, 2.99, 8.78], [1.5, 4.49, 8.76], [1.49, 4.49, 10.86], [-0.0, 2.99, 10.89], [-0.0, 3.0, 13.0], [1.5, 4.49, 12.95], [1.5, 4.48, 15.05], [0.0, 3.0, 15.1], [0.0, 3.0, 17.12], [1.5, 4.5, 17.11], [-1.5, 1.49, 6.78], [0.0, 5.99, 6.6], [-0.0, 5.98, 8.78], [-1.5, 1.49, 8.76], [-1.5, 1.5, 10.86], [-0.0, 5.98, 10.89], [-0.01, 5.99, 13.01], [-1.5, 1.5, 12.95], [-1.5, 1.51, 15.05], [0.0, 6.0, 15.1], [0.04, 6.0, 17.11], [-1.47, 1.5, 17.11], [-7.46, 6.55, 34.36], [-7.77, 8.94, 34.35], [-11.13, 6.14, 34.28], [-9.57, 8.87, 32.64], [-9.34, 6.21, 32.61], [-5.94, 9.56, 32.7], [-7.41, 6.3, 31.06], [-7.81, 9.49, 31.07], [-11.13, 5.89, 30.74], [-7.63, 7.9, 29.03], [-5.54, 9.12, 28.71], [-9.72, 6.69, 28.66], [-8.47, 9.55, 27.12], [-6.79, 6.24, 27.1], [-9.11, 4.92, 27.08], [-7.86, 7.78, 25.55], [-9.04, 11.34, 25.49], [-9.94, 6.58, 25.17], [-6.46, 8.58, 23.45], [-9.77, 4.98, 23.15], [-10.15, 8.16, 23.1], [-8.66, 10.92, 21.56], [-8.27, 8.29, 21.53], [-8.0, 5.64, 21.61], [-6.39, 8.39, 19.93], [-9.73, 5.6, 19.89], [-10.08, 8.0, 19.61], [0.53, 2.56, 34.36], [0.21, 4.94, 34.35], [-3.15, 2.15, 34.28], [-1.59, 4.88, 32.64], [-1.36, 2.22, 32.61], [2.04, 5.57, 32.7], [0.57, 2.31, 31.06], [0.18, 5.5, 31.07], [-3.15, 1.9, 30.74], [0.35, 3.91, 29.03], [2.44, 5.13, 28.71], [-1.73, 2.7, 28.66], [-0.49, 5.56, 27.12], [-10.78, 8.23, 27.1], [-1.13, 0.93, 27.08], [0.12, 3.79, 25.55], [-1.06, 7.35, 25.49], [-1.96, 2.58, 25.17], [1.55, 4.58, 23.49], [-1.76, 0.98, 23.14], [-2.21, 4.17, 23.12], [-0.63, 6.91, 21.57], [-0.29, 4.26, 21.61], [-0.0, 1.64, 21.54], [1.51, 4.39, 20.0], [-1.88, 1.55, 19.92], [-2.2, 3.95, 19.65], [-3.46, 4.55, 34.36], [-3.78, 6.94, 34.35], [-7.14, 4.14, 34.28], [-5.58, 6.87, 32.64], [-5.35, 4.22, 32.61], [-1.95, 7.56, 32.7], [-3.42, 4.3, 31.06], [-3.82, 7.49, 31.07], [-7.14, 3.89, 30.74], [-3.64, 5.9, 29.03], [-1.55, 7.12, 28.71], [-5.72, 4.7, 28.66], [-4.48, 7.55, 27.12], [-2.8, 4.24, 27.1], [-5.12, 2.93, 27.08], [-3.87, 5.78, 25.55], [-5.05, 9.35, 25.49], [-5.95, 4.58, 25.17], [-2.45, 6.58, 23.5], [-5.74, 2.99, 23.13], [-6.18, 6.18, 23.15], [-4.63, 8.92, 21.55], [-4.26, 6.27, 21.64], [-3.98, 3.61, 21.52], [-2.5, 6.35, 19.99], [-5.85, 3.58, 19.87], [-6.12, 5.98, 19.83]], "relaxed_positions_A": [[-7.48, 7.48, 6.78], [-8.98, 5.99, 6.6], [-8.98, 5.98, 8.78], [-7.48, 7.48, 8.76], [-7.48, 7.48, 10.86], [-8.98, 5.98, 10.89], [-8.98, 5.98, 13.01], [-7.48, 7.48, 12.97], [-7.48, 7.46, 15.09], [-8.98, 5.98, 15.14], [-9.0, 5.98, 17.22], [-7.51, 7.47, 17.17], [-7.48, 10.47, 6.78], [-8.98, 8.98, 6.6], [-8.98, 8.98, 8.78], [-7.48, 10.47, 8.76], [-7.48, 10.47, 10.86], [-8.98, 8.98, 10.89], [-8.98, 8.97, 13.0], [-7.48, 10.47, 12.96], [-7.47, 10.46, 15.08], [-8.98, 8.97, 15.12], [-8.98, 8.99, 17.15], [-7.52, 10.45, 17.17], [-4.49, 4.49, 6.78], [-5.98, 2.99, 6.6], [-3.0, 8.98, 8.78], [-4.49, 4.49, 8.76], [-4.49, 4.49, 10.86], [-2.99, 8.98, 10.89], [-3.0, 8.98, 13.02], [-4.49, 4.49, 12.98], [-4.48, 4.5, 15.11], [-5.99, 3.0, 15.14], [-5.98, 3.0, 17.2], [-4.48, 4.5, 17.18], [-4.49, 7.48, 6.78], [-5.98, 5.99, 6.6], [-5.99, 5.98, 8.78], [-4.49, 7.48, 8.76], [-4.49, 7.48, 10.86], [-5.99, 5.98, 10.89], [-5.99, 5.98, 13.01], [-4.49, 7.48, 12.98], [-4.49, 7.47, 15.12], [-5.99, 5.98, 15.15], [-5.99, 5.98, 17.24], [-4.48, 7.49, 17.23], [-7.48, 4.49, 6.78], [-5.98, 8.98, 6.6], [-5.99, 8.98, 8.78], [-7.48, 4.49, 8.76], [-7.48, 4.49, 10.86], [-5.99, 8.98, 10.89], [-5.98, 8.97, 13.02], [-7.48, 4.49, 12.98], [-7.49, 4.49, 15.11], [-5.98, 8.97, 15.14], [-6.01, 8.96, 17.19], [-7.51, 4.48, 17.2], [-1.5, 4.49, 6.78], [-2.99, 2.99, 6.6], [-3.0, 2.99, 8.78], [-1.5, 4.49, 8.76], [-1.5, 4.49, 10.86], [-2.99, 2.99, 10.89], [-3.0, 3.0, 13.01], [-1.5, 4.49, 12.97], [-1.5, 4.51, 15.08], [-2.99, 3.01, 15.14], [-2.99, 2.99, 17.19], [-1.44, 4.5, 17.21], [-1.5, 7.48, 6.78], [-2.99, 5.99, 6.6], [-3.0, 5.98, 8.78], [-1.5, 7.48, 8.76], [-1.5, 7.48, 10.86], [-2.99, 5.98, 10.89], [-2.99, 5.99, 13.02], [-1.5, 7.49, 12.97], [-1.5, 7.49, 15.1], [-2.99, 5.99, 15.16], [-2.97, 5.99, 17.24], [-1.46, 7.5, 17.21], [-10.48, 7.48, 6.78], [-11.97, 5.99, 6.6], [2.99, 5.98, 8.78], [-10.48, 7.48, 8.76], [-10.48, 7.48, 10.86], [-8.98, 11.97, 10.89], [-8.98, 11.97, 13.0], [-10.47, 7.48, 12.96], [-10.46, 7.47, 15.07], [-8.97, 11.97, 15.1], [2.99, 5.98, 17.08], [-10.51, 7.48, 17.18], [1.5, 4.49, 6.78], [0.0, 2.99, 6.6], [-0.0, 2.99, 8.78], [1.5, 4.49, 8.76], [1.49, 4.49, 10.86], [-0.0, 2.99, 10.89], [-0.0, 3.0, 13.0], [1.5, 4.49, 12.95], [1.5, 4.49, 15.05], [0.0, 3.0, 15.11], [0.01, 3.0, 17.12], [1.5, 4.5, 17.11], [-1.5, 1.49, 6.78], [0.0, 5.99, 6.6], [-0.0, 5.98, 8.78], [-1.5, 1.49, 8.76], [-1.5, 1.5, 10.86], [-0.0, 5.98, 10.89], [-0.01, 5.99, 13.01], [-1.5, 1.5, 12.95], [-1.5, 1.52, 15.05], [0.0, 6.0, 15.12], [0.04, 6.0, 17.11], [-1.46, 1.5, 17.1], [-7.47, 6.55, 34.36], [-7.79, 8.94, 34.36], [-11.15, 6.14, 34.29], [-9.59, 8.87, 32.64], [-9.36, 6.21, 32.61], [-5.96, 9.56, 32.7], [-7.43, 6.3, 31.06], [-7.82, 9.49, 31.08], [-11.15, 5.89, 30.74], [-7.65, 7.9, 29.04], [-5.56, 9.12, 28.72], [-9.73, 6.7, 28.66], [-8.48, 9.55, 27.13], [-6.81, 6.24, 27.11], [-9.13, 4.93, 27.08], [-7.88, 7.78, 25.55], [-9.06, 11.35, 25.49], [-9.96, 6.58, 25.18], [-6.47, 8.59, 23.46], [-9.75, 4.99, 23.15], [-10.16, 8.17, 23.11], [-8.65, 10.9, 21.57], [-8.31, 8.27, 21.55], [-8.0, 5.64, 21.58], [-6.41, 8.36, 19.97], [-9.74, 5.6, 19.87], [-10.13, 7.98, 19.61], [0.51, 2.56, 34.36], [0.19, 4.95, 34.36], [-3.17, 2.15, 34.29], [-1.6, 4.88, 32.64], [-1.38, 2.22, 32.61], [2.02, 5.57, 32.7], [0.56, 2.31, 31.06], [0.16, 5.5, 31.08], [-3.17, 1.9, 30.74], [0.33, 3.91, 29.04], [2.42, 5.13, 28.72], [-1.75, 2.71, 28.66], [-0.5, 5.56, 27.13], [-10.8, 8.24, 27.11], [-1.15, 0.94, 27.08], [0.1, 3.79, 25.55], [-1.08, 7.36, 25.49], [-1.98, 2.59, 25.18], [1.53, 4.59, 23.49], [-1.76, 0.99, 23.14], [-2.22, 4.18, 23.14], [-0.65, 6.9, 21.58], [-0.33, 4.24, 21.62], [-0.0, 1.64, 21.54], [1.49, 4.37, 20.03], [-1.9, 1.54, 19.92], [-2.22, 3.93, 19.67], [-3.48, 4.56, 34.36], [-3.8, 6.94, 34.36], [-7.16, 4.15, 34.29], [-5.6, 6.88, 32.64], [-5.37, 4.22, 32.61], [-1.97, 7.57, 32.7], [-3.44, 4.31, 31.06], [-3.83, 7.5, 31.08], [-7.16, 3.9, 30.74], [-3.66, 5.91, 29.04], [-1.57, 7.12, 28.72], [-5.74, 4.7, 28.66], [-4.49, 7.55, 27.13], [-2.82, 4.24, 27.11], [-5.14, 2.93, 27.08], [-3.89, 5.79, 25.55], [-5.07, 9.35, 25.49], [-5.97, 4.58, 25.18], [-2.46, 6.59, 23.5], [-5.74, 3.0, 23.14], [-6.19, 6.18, 23.16], [-4.64, 8.91, 21.56], [-4.28, 6.25, 21.64], [-3.98, 3.61, 21.54], [-2.51, 6.33, 20.0], [-5.85, 3.55, 19.88], [-6.12, 5.96, 19.83]], "largest_force_eV_per_A": 0.015}, "run_times": ["structure search with the learned potential PET-MAD and D3 (201 atoms): 186 s on 16 vCPUs (AMD EPYC).", "r²SCAN+rVV10 relaxation of a slab in our DFT code, 3 runs (81 to 201 atoms): 117 to 696 s each on 16 vCPUs (AMD EPYC).", "r²SCAN+rVV10 single point of a slab in our DFT code (201 atoms): 331 s on 60 vCPUs (AMD EPYC).", "r²SCAN+rVV10 single point of a slab in our DFT code, 2 runs (81 to 120 atoms): 133 to 174 s each on 16 vCPUs (AMD EPYC)."]}